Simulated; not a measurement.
{"formula": "K2PtBr6", "space_group": "Fm-3m", "property": "Seebeck coefficient against doping and temperature", "of": {"carriers": "holes"}, "method": {"name": "Boltzmann equation at a constant relaxation time, on r²SCAN's bands with spin–orbit coupling and without rVV10", "program": "The DFT code and BoltzTraP2 26.3.1", "known_error": "In our only tests with gaps over 1 eV in r²SCAN, on three oxides and TiCoSb, whose gaps reach 2.2 eV, it fell short of all 14 measured coefficients, typically by a third."}, "notes": ["BoltzTraP2 interpolated the bands from 61 k-points that symmetry leaves distinct, and misses further points near the edges by about 2 meV.", "Each mass is that of one parabolic band with as many holes and the same conductivity or Seebeck coefficient. Those are of the holes alone, and count the undoped crystal's own among them.", "While one sign of carrier conducts, the coefficient depends on how the relaxation time changes with energy, and not on its length. The second set of values has scattering in proportion to the density of states, which in doped crystals missed measurements by more, nearly always falling short, and sometimes had the wrong sign.", "Doping only moves the Fermi level in the static crystal's bands, which is crude at 10²¹ per cm³. Phonon drag and polarons are left out, and whether the crystal can be so doped or so heated isn't calculated.", "The remaining notes are on the crystal's structure and ground state.", "In our tests on compounds of Rh, Ir, Pd, Pt or Au with oxygen or a halogen, the gap in r²SCAN+rVV10 was typically 30 to 50% narrower than HSE06's, which may itself be too wide."], "caution": "Some of these results are doubtful; see the notes after them.", "structure": {"cell": {"a": 10.227}, "sites": [["K", "8c", 0.25, 0.25, 0.25], ["Pt", "4a", 0, 0, 0], ["Br", "24e", 0.2422, 0, 0]], "relaxed_in": "r²SCAN+rVV10", "starting_structure": "a measured one from the Crystallography Open Database"}, "values": {"net_doping_per_cm3": [1e+18, 1e+19, 1e+20, 1e+21], "seebeck_coefficient_microvolt_per_K": {"300 K": [638, 441, 256, 114], "600 K": [760, 562, 366, 184], "900 K": [599, 608, 413, 220]}, "seebeck_coefficient_with_scattering_by_density_of_states_microvolt_per_K": {"300 K": [539, 342, 158, 32], "600 K": [663, 465, 270, 104], "900 K": [-77, 520, 341, 160]}, "conductivity_over_relaxation_time_1e18_per_ohm_m_s": {"300 K": [0.019, 0.19, 1.9, 16], "600 K": [0.014, 0.14, 1.4, 12], "900 K": [0.012, 0.11, 1.1, 9.7]}, "undoped_seebeck_coefficient_microvolt_per_K": {"600 K": -630, "900 K": -469}, "undoped_seebeck_coefficient_with_scattering_by_density_of_states_microvolt_per_K": {"600 K": -986, "900 K": -678}, "undoped_conductivity_over_relaxation_time_1e18_per_ohm_m_s": {"600 K": 0.00011, "900 K": 0.01}, "undoped_carriers_of_each_sign_per_cm3": {"600 K": 1700000000000000.0, "900 K": 1.8e+17}, "fermi_level_below_the_valence_band_top_eV": {"300 K": [-0.12, -0.06, 0.01, 0.1], "600 K": [-0.32, -0.2, -0.08, 0.06], "900 K": [-0.54, -0.37, -0.19, 0.0]}, "conductivity_mass_in_electron_masses": {"300 K": [1.5, 1.5, 1.5, 1.8], "600 K": [2.0, 2.0, 2.1, 2.4], "900 K": [2.7, 2.7, 2.7, 2.9]}, "seebeck_mass_in_electron_masses": {"300 K": [3.1, 3.1, 3.3, 4.2], "600 K": [3.9, 3.9, 4.0, 4.2], "900 K": [3.8, 3.8, 3.8, 3.8]}, "highest_power_factor_over_relaxation_time_1e10_W_per_m_K2_s": {"300 K": 21, "600 K": 40, "900 K": 47}, "doping_at_that_power_factor_per_cm3": {"300 K": 8e+20, "600 K": 1e+21, "900 K": 1e+21}, "seebeck_coefficient_at_that_power_factor_microvolt_per_K": {"300 K": 124, "600 K": 184, "900 K": 220}, "gap_of_these_bands_eV": 1.2}, "ground_state": {"method": "r²SCAN+rVV10", "program": "dft", "energy_above_hull_meV_per_atom": 0, "magnetic_order": "none"}, "notes_on_the_results": {"notes": ["The undoped crystal's own electrons and holes change the coefficient by 10 μV/K or more up to 10¹⁸ per cm³ at 900 K, and the second set's often at heavier doping and lower temperature too. Those values hang on the gap, and on giving electrons and holes the same relaxation time. r²SCAN usually makes a gap too narrow. HSE06 gives these bands a gap of 1.94 eV.", "The bands have a gap of 1.20 eV, against a gap of 1.24 eV without spin–orbit coupling.", "Within 0.3 eV of their top, the valence bands have maxima at Γ (one valley, shared by 2 bands), at X (3 valleys, 0.14 eV lower) and at Γ (one valley, 0.29 eV lower). Valleys with a barrier of under 15 meV between them count as one.", "The undoped values hang on the gap, and the coefficient above all on the assumption that electrons and holes have the same relaxation time. At 600 K they hold only for a perfect crystal, since a real one's defects can outnumber so few carriers. At 600 K the coefficient can be tens of μV/K off, since the sums count no state over 18 kT from the Fermi level. At 300 K the gap is too wide for the sums to give them.", "The highest power factor is sought among the dopings of 10¹⁷ to 10²¹ per cm³ that give the coefficient the carriers' own sign, and leave the Fermi level within 0.5 eV of the gap. At 600 and 900 K it is still rising at one of those limits."]}, "run_times": {"this_property": ["r²SCAN single point, 2 runs (9 atoms): 6 s (5×5×5 k-mesh) and 7 s (4×4×4 k-mesh) on 4 vCPUs (AMD EPYC).", "r²SCAN single point with band energies, 2 runs (9 atoms, 4×4×4 k-mesh): 8 s (bands at 21 k-points) and 8 s (bands at 5 k-points) on 4 vCPUs (AMD EPYC).", "r²SCAN+SOC single point with band energies, 3 runs (9 atoms, 4×4×4 k-mesh): from 13 s (bands at 10 k-points) to 16 s (bands at 57 k-points) on 16 vCPUs (Intel Xeon), summing to 44 s.", "BoltzTraP2, band interpolation and Boltzmann transport (9 atoms, 12 bands, 61 irreducible k-points): 5 s on 4 vCPUs (AMD EPYC).", "BoltzTraP2, band interpolation and search for valleys (9 atoms, 12 bands, 61 irreducible k-points): 3 s on 4 vCPUs (AMD EPYC).", "Together these used 14 vCPU-minutes."]}}